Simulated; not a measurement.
{"formula": "V2CAs", "space_group": "P6_3/mmc", "property": "relaxed structure and ground state", "method": {"name": "AM05", "program": "VASP 6.6.1", "in_general": "The crystal is relaxed with density functional theory in VASP, a plane-wave PAW code, using AM05, a GGA functional, with spin. DFT starts from a learned potential's guess (PET-MAD or PET-OMat) where that lies near the starting structure, and from the starting structure too where the guess goes far. A few collinear magnetic orders are tried wherever a moment survives, and the relaxation keeps the starting symmetry unless such an order lowers it. All this is at 0 K, for perfectly ordered crystals, without zero-point energy, spin–orbit coupling, a Hubbard U or long-range dispersion forces. VASP gives the energies, forces and stresses, and our own optimiser moves the atoms and the cell, with the stress corrected for the finite cutoff."}, "structure": {"cell": {"a": 3.062, "c": 11.299}, "sites": [["V", "4f", "1/3", "2/3", 0.5914], ["C", "2a", 0, 0, 0], ["As", "2c", "1/3", "2/3", 0.25]], "relaxed_in": "AM05", "starting_structure": "a calculated one from the Materials Project", "before_relaxation": {"space_group": "P6_3/mmc", "cell": {"a": 3.114, "c": 11.252}, "sites": [["V", "4f", "1/3", "2/3", 0.5919], ["C", "2a", 0, 0, 0], ["As", "2c", "1/3", "2/3", 0.25]]}}, "values": {"volume_Å3_per_atom": 11.47, "density_g_per_cm3": 6.84, "band_gap_eV": 0.0, "magnetic_order": "none"}, "notes_on_the_results": {"notes": ["Relaxed V₂CAs: space group P6_3/mmc, 8 atoms in the primitive cell, 11.47 Å³ per atom, 6.84 g/cm³", "Neighbours: V has 3 C at 2.05 Å, 3 As at 2.52 Å and 9 V (3 at 2.72 and 6 at 3.06 Å) [VC₃As₃ octahedron, angles 75 to 97°]. C has 6 V at 2.05 Å. As has 6 V at 2.52 Å.", "Elemental C couldn't be calculated in AM05, so there is no formation energy.", "Magnetism: no moments. No lower state came from starting with parallel or opposed spins.", "Band gap (AM05): none, so it is a metal. The density of states at the Fermi level, averaged over about 0.1 eV, is 0.65 per eV per atom."]}, "run_times": {"this_calculation": ["VASP, AM05 single point, 7 runs (8 atoms): from 29 s (300 k-points, light settings) to 45 s (676 k-points) on 16 vCPUs, summing to 4.4 min.", "VASP, AM05 single point, 2 runs (16 atoms, 150 k-points, spin-polarised, light settings): 2.4 to 3.0 min each on 32 vCPUs (AMD EPYC).", "The learned potential PET-OMat, finite-difference Hessian to precondition DFT's relaxation (8 atoms): 11 s on 4 vCPUs (Intel Xeon).", "VASP, AM05 relaxation (8 atoms, 300 k-points, 5 steps): 85 s on 16 vCPUs (Intel Xeon).", "VASP, AM05 single point with band energies (8 atoms, 676 k-points, bands at 123 k-points): 2.5 min on 16 vCPUs (Intel Xeon).", "Together these used 5.1 vCPU-hours."]}}